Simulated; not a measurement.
{"formula": "MnCr2NbO8", "space_group": "Cmmm", "property": "electric field gradients and quadrupole couplings", "method": {"name": "r²SCAN+U (U = 1.7 eV on Mn and 1 eV on Cr)", "program": "dft", "known_error": "In our tests on 74 crystals, none a known magnet or with a U, 83 quadrupole couplings lay typically 10% from the measured ones, but small ones can be far off, and in four salts with nearly degenerate d orbitals Fe's Mössbauer splittings were mostly 1.6 to 3 times too large."}, "notes": ["The gradients are for atoms at rest. Vzz is the tensor's principal value of largest size. A coupling is the size of eQVzz/h, for the isotope's tabulated quadrupole moment Q (Stone, IAEA, INDC(NDS)-0833, 2021). A site's number counts its element's sites in the structure's order.", "The remaining notes are on the crystal's structure and ground state.", "In our tests on oxides, the gap in r²SCAN with a U missed measured ones by 0.5 eV on average, and was about as often too wide as too narrow.", "r²SCAN+U can choose the wrong magnetic order, or give one to a crystal that really has none."], "caution": "Some of these results are doubtful; see the notes after them.", "structure": {"cell": {"a": 6.383, "b": 6.437, "c": 5.92}, "sites": [["Mn", "2a", 0, 0, 0], ["Cr", "4l", 0, 0.5, 0.2429], ["Nb", "2d", 0, 0, 0.5], ["O", "4g", 0.3017, 0, 0], ["O", "4h", 0.309, 0, 0.5], ["O", "8n", 0, 0.1954, 0.2427]], "relaxed_in": "r²SCAN+U (U = 1.7 eV on Mn and 1 eV on Cr)", "starting_structure": "a calculated one from the Alexandria database"}, "values": {"sites": {"Mn": {"Vzz_1e21_V_per_m2": 0.81, "asymmetry": 0.59, "isotope": "55Mn", "quadrupole_coupling_size_MHz": 6.48, "highest_NQR_line_MHz": 1.83}, "Cr": {"Vzz_1e21_V_per_m2": -4.81, "asymmetry": 0.81, "isotope": "53Cr", "quadrupole_coupling_size_MHz": 17.5, "highest_NQR_line_MHz": 9.63}, "Nb": {"Vzz_1e21_V_per_m2": 9.78, "asymmetry": 0.07, "Vzz_axis": "along b", "isotope": "93Nb", "quadrupole_coupling_size_MHz": 75.7, "highest_NQR_line_MHz": 12.6}, "O1": {"Vzz_1e21_V_per_m2": 8.31, "asymmetry": 0.87, "isotope": "17O", "quadrupole_coupling_size_MHz": 5.14, "highest_NQR_line_MHz": 1.39}, "O2": {"Vzz_1e21_V_per_m2": -3.66, "asymmetry": 0.54, "isotope": "17O", "quadrupole_coupling_size_MHz": 2.26, "highest_NQR_line_MHz": 0.646}, "O3": {"Vzz_1e21_V_per_m2": 7.56, "asymmetry": 0.77, "isotope": "17O", "quadrupole_coupling_size_MHz": 4.68, "highest_NQR_line_MHz": 1.29}}}, "ground_state": {"method": "r²SCAN+U", "program": "dft", "energy_above_hull_meV_per_atom": 37, "magnetic_order": "antiferromagnetic"}, "notes_on_the_results": {"notes": ["By Löwdin's projections, Nb's d orbitals hold 2.98 electrons, and dxy + dx²−y² − (dxz + dyz)/2 − dz² is +0.11, with z along the axis of Vzz. These counts move charge from anions to cations, so they compare only between sites with like neighbours, and to about 0.03 electron. A positive imbalance makes Vzz more positive, but uneven p orbitals, which aren't counted, often outweigh it.", "The gradients are those of the magnetic state, whose order, uneven filling of the orbitals or slight distortion can give a site a gradient or an asymmetry that the structure's symmetry forbids. Where it makes a site's atoms differ, the largest is given. Vzz runs from +3.17 to +8.31 at O1 and from −3.66 to +1.87 at O2. An NQR line leaves out the hyperfine field of that order, which would split it.", "Where the asymmetry is near 1, Vzz's sign and axis say little.", "The remaining notes are on the crystal's structure and ground state.", "In its magnetic order, a distortion strains the crystal by up to 0.2% and shifts atoms by up to 0.04 Å, which is averaged out in the structure that is given.", "The electrons with a U may settle in several states, and this is the lowest that a search found in this cell."]}, "run_times": {"this_property": ["r²SCAN+U single point with electric field gradients (24 atoms, 384 k-points, spin-polarised): 88 s on 16 vCPUs (AMD EPYC).", "r²SCAN+U single point (24 atoms, 384 k-points, spin-polarised): 93 s on 16 vCPUs (AMD EPYC).", "Together these used 48 vCPU-minutes."]}}